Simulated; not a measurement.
{"formula": "C12H14N2O", "space_group": "P2_1", "property": "electric field gradients and quadrupole couplings", "method": {"name": "r²SCAN+rVV10", "program": "dft", "known_error": "In our tests on 74 crystals, 83 quadrupole couplings of various elements lay typically 10% from the measured ones, and within 25% four times in five, though small ones can be far off."}, "notes": ["The gradients are for atoms at rest. Vzz is the tensor's principal value of largest size. A coupling is the size of eQVzz/h, for the isotope's tabulated quadrupole moment Q (Stone, IAEA, INDC(NDS)-0833, 2021). A site's number counts its element's sites in the structure's order.", "Our tests had no ²H, and no ¹⁴N in a molecule. Where water or a CH₃, NH₃ or NH₄ group turns, a measured coupling is an average, and can be far smaller.", "The remaining notes are on the crystal's structure and ground state.", "In a crystal of molecules, the gap in r²SCAN+rVV10 was typically 35 to 45% narrower than by G₀W₀ in our tests."], "caution": "Some of these results are doubtful; see the notes after them.", "structure": {"cell": {"a": 7.787, "b": 5.848, "c": 11.439, "beta": 90.06}, "sites": [["C", "2a", 0.02, 0, 0.3932], ["C", "2a", 0.063, 0.3407, 0.3188], ["C", "2a", 0.1095, 0.7994, 0.6711], ["C", "2a", 0.1687, 0.8899, 0.9902], ["C", "2a", 0.221, 0.0334, 0.0803], ["C", "2a", 0.244, 0.6758, 0.9768], ["C", "2a", 0.3284, 0.1075, 0.369], ["C", "2a", 0.3497, 0.9663, 0.1581], ["C", "2a", 0.3701, 0.6055, 0.0553], ["C", "2a", 0.4121, 0.2751, 0.454], ["C", "2a", 0.416, 0.1268, 0.2499], ["C", "2a", 0.4217, 0.749, 0.1457], ["H", "2a", 0.0482, 0.8337, 0.4295], ["H", "2a", 0.0709, 0.9475, 0.9294], ["H", "2a", 0.1336, 0.4858, 0.2858], ["H", "2a", 0.1645, 0.2021, 0.0884], ["H", "2a", 0.215, 0.9122, 0.6916], ["H", "2a", 0.2053, 0.565, 0.9053], ["H", "2a", 0.2847, 0.3764, 0.5923], ["H", "2a", 0.3429, 0.9337, 0.4025], ["H", "2a", 0.3875, 0.4502, 0.4237], ["H", "2a", 0.4038, 0.3033, 0.2197], ["H", "2a", 0.4312, 0.4406, 0.044], ["H", "2a", 0.4474, 0.5946, 0.7357], ["H", "2a", 0.4488, 0.7483, 0.5521], ["H", "2a", 0.4774, 0.1961, 0.7943], ["O", "2a", 0.3581, 0.2445, 0.5703], ["N", "2a", 0.1352, 0.5857, 0.6244], ["N", "2a", 0.1438, 0.1479, 0.3605]], "relaxed_in": "r²SCAN+rVV10", "starting_structure": "a measured one from the Crystallography Open Database"}, "values": {"sites": {"C1": {"Vzz_1e21_V_per_m2": -1.91, "asymmetry": 0.14}, "C2": {"Vzz_1e21_V_per_m2": -2.09, "asymmetry": 0.82}, "C3": {"Vzz_1e21_V_per_m2": -1.94, "asymmetry": 0.22}, "C4": {"Vzz_1e21_V_per_m2": 3.08, "asymmetry": 0.14}, "C5": {"Vzz_1e21_V_per_m2": 2.82, "asymmetry": 0.17}, "C6": {"Vzz_1e21_V_per_m2": 2.89, "asymmetry": 0.16}, "C7": {"Vzz_1e21_V_per_m2": 3.4, "asymmetry": 0.18}, "C8": {"Vzz_1e21_V_per_m2": 2.85, "asymmetry": 0.37}, "C9": {"Vzz_1e21_V_per_m2": 3.15, "asymmetry": 0.04}, "C10": {"Vzz_1e21_V_per_m2": 3.0, "asymmetry": 0.38}, "C11": {"Vzz_1e21_V_per_m2": -0.87, "asymmetry": 0.73}, "C12": {"Vzz_1e21_V_per_m2": 2.74, "asymmetry": 0.19}, "H1": {"Vzz_1e21_V_per_m2": 2.87, "asymmetry": 0.11, "isotope": "2H", "quadrupole_coupling_size_MHz": 0.199, "highest_NQR_line_MHz": 0.154}, "H2": {"Vzz_1e21_V_per_m2": 2.88, "asymmetry": 0.05, "isotope": "2H", "quadrupole_coupling_size_MHz": 0.199, "highest_NQR_line_MHz": 0.152}, "H3": {"Vzz_1e21_V_per_m2": 2.96, "asymmetry": 0.1, "isotope": "2H", "quadrupole_coupling_size_MHz": 0.204, "highest_NQR_line_MHz": 0.158}, "H4": {"Vzz_1e21_V_per_m2": 2.88, "asymmetry": 0.07, "isotope": "2H", "quadrupole_coupling_size_MHz": 0.199, "highest_NQR_line_MHz": 0.153}, "H5": {"Vzz_1e21_V_per_m2": 2.93, "asymmetry": 0.1, "isotope": "2H", "quadrupole_coupling_size_MHz": 0.203, "highest_NQR_line_MHz": 0.157}, "H6": {"Vzz_1e21_V_per_m2": 2.87, "asymmetry": 0.06, "isotope": "2H", "quadrupole_coupling_size_MHz": 0.198, "highest_NQR_line_MHz": 0.152}, "H7": {"Vzz_1e21_V_per_m2": 2.84, "asymmetry": 0.17, "isotope": "2H", "quadrupole_coupling_size_MHz": 0.196, "highest_NQR_line_MHz": 0.156}, "H8": {"Vzz_1e21_V_per_m2": 2.67, "asymmetry": 0.07, "isotope": "2H", "quadrupole_coupling_size_MHz": 0.185, "highest_NQR_line_MHz": 0.142}, "H9": {"Vzz_1e21_V_per_m2": 2.62, "asymmetry": 0.08, "isotope": "2H", "quadrupole_coupling_size_MHz": 0.181, "highest_NQR_line_MHz": 0.14}, "H10": {"Vzz_1e21_V_per_m2": 2.73, "asymmetry": 0.03, "isotope": "2H", "quadrupole_coupling_size_MHz": 0.188, "highest_NQR_line_MHz": 0.143}, "H11": {"Vzz_1e21_V_per_m2": 2.85, "asymmetry": 0.05, "isotope": "2H", "quadrupole_coupling_size_MHz": 0.197, "highest_NQR_line_MHz": 0.15}, "H12": {"Vzz_1e21_V_per_m2": 2.71, "asymmetry": 0.04, "isotope": "2H", "quadrupole_coupling_size_MHz": 0.187, "highest_NQR_line_MHz": 0.142}, "H13": {"Vzz_1e21_V_per_m2": 2.61, "asymmetry": 0.09, "isotope": "2H", "quadrupole_coupling_size_MHz": 0.181, "highest_NQR_line_MHz": 0.139}, "H14": {"Vzz_1e21_V_per_m2": 2.81, "asymmetry": 0.07, "isotope": "2H", "quadrupole_coupling_size_MHz": 0.194, "highest_NQR_line_MHz": 0.149}, "O": {"Vzz_1e21_V_per_m2": 16.1, "asymmetry": 0.88, "isotope": "17O", "quadrupole_coupling_size_MHz": 9.99, "highest_NQR_line_MHz": 2.69}, "N1": {"Vzz_1e21_V_per_m2": -6.76, "asymmetry": 0.2, "Vzz_axis": "at 51° to its shortest bond (to C)", "isotope": "14N", "quadrupole_coupling_size_MHz": 3.34, "highest_NQR_line_MHz": 2.68}, "N2": {"Vzz_1e21_V_per_m2": -4.61, "asymmetry": 0.13, "Vzz_axis": "at 90° to its shortest bond (to C)", "isotope": "14N", "quadrupole_coupling_size_MHz": 2.28, "highest_NQR_line_MHz": 1.78}}}, "ground_state": {"method": "r²SCAN+rVV10", "program": "dft", "energy_above_hull_meV_per_atom": 169, "magnetic_order": "none"}, "notes_on_the_results": {"notes": ["By Löwdin's projections, N1's p orbital along the axis of Vzz holds 1.53 electrons, and the two across it 1.21 each on average; N2's p orbital along the axis of Vzz holds 1.45 electrons, and the two across it 1.20 each on average. These counts move charge from anions to cations, so they compare only between sites with like neighbours, and to about 0.03 electron. In our tests such counts followed large changes of a gradient, but not always those of about 10%.", "Where the asymmetry is near 1, Vzz's sign and axis say little.", "The remaining notes are on the crystal's structure and ground state.", "Its volume ends 8% smaller than in the measured structure from which it began. The calculation leaves out thermal and zero-point expansion."]}, "run_times": {"this_property": ["r²SCAN+rVV10 single point with electric field gradients (58 atoms, 80 k-points): 20 s on 16 vCPUs (AMD EPYC).", "r²SCAN+rVV10 single point (58 atoms, 80 k-points): 40 s on 16 vCPUs (AMD EPYC).", "Together these used 16 vCPU-minutes."]}}